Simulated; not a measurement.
{"formula": "MoCoP", "space_group": "P-62m", "property": "orbital make-up of the electronic states", "method": {"name": "r²SCAN, with Löwdin's projections of the states", "program": "our DFT code", "known_error": "In our tests on 61 crystals, our DFT code and VASP agreed within 0.05 eV on a centre and 1 point on a share nine times in ten, but another choice of orbitals often changes a share by 10 to 60% of itself, and typically moves a centre by 0.1 eV, or by 0.3 for an early metal's d and 0.7 for a metal's p."}, "notes": ["Our DFT code projects the states on free atoms' orbitals, made orthogonal by Löwdin's method, and our own script averages over energy, so counts and shares are approximate.", "A shell's centre is the mean energy of the middle 80% of its filled states, over all its element's atoms, and its marks are the means around their 10% and 90% points. Its count includes its share of the bonds, so a formally empty shell has one too.", "Energies are from the Fermi level, and states are counted down to −12 eV, or −17 for Mo 4d and P 3p. A shell may have gaps between its marks, so its centre is a mean and needn't be a level. Weight in a distant band can pull a mark far out, and the centre too.", "Densities of states are of both spins, and are converged to about 5%, except beside narrow peaks and in dips. Those at the Fermi level are averaged over about 0.1 eV, so beside a steep edge they take in its tail.", "The rest of the states lies in shells that aren't named, such as most elements' outer s, or in no orbital, as between the atoms. Most metals' empty p shells aren't projected on, so their neighbours' counts and shares take in part of that weight.", "The remaining notes are on the crystal's structure and ground state.", "r²SCAN puts the magnetic metals Cr, Fe and Co too low in energy beside many of their compounds, so one that has been made can seem unstable, most of all where that element is among its competing phases."], "caution": "The crystal's structure or ground state is in some doubt; see the notes after the results.", "structure": {"cell": {"a": 5.759, "c": 3.749}, "sites": [["Mo", "3f", 0.4092, 0, 0], ["Co", "3g", 0.7438, 0, 0.5], ["P", "1a", 0, 0, 0], ["P", "2d", "1/3", "2/3", 0.5]], "relaxed_in": "r²SCAN", "starting_structure": "a calculated one from the Alexandria database"}, "values": {"filled_shells": {"Mo 4d": {"electrons_per_atom": 5.5, "centre_eV": -3.08, "lower_mark_eV": -7.4, "upper_mark_eV": -0.5}, "Co 3d": {"electrons_per_atom": 7.9, "centre_eV": -2.22, "lower_mark_eV": -4.7, "upper_mark_eV": -0.6}, "P 3p": {"electrons_per_atom": 3.5, "centre_eV": -5.69, "lower_mark_eV": -7.5, "upper_mark_eV": -3.0}}, "states_at_the_fermi_level_per_eV_per_atom": 0.51, "mean_states_per_eV_per_atom_in_ranges_from_the_fermi_level": {"−1.5 to 0 eV": 0.91, "−0.3 to 0 eV": 0.73, "0 to 0.3 eV": 0.51, "0 to 1.5 eV": 0.57}, "shares_at_the_fermi_level_percent": {"Mo 4d": 47, "Co 3d": 45, "P 3p": 3, "the rest": 5}, "states_at_the_fermi_level_per_eV_per_atom_of_its_element": {"Mo 4d": 0.73, "Co 3d": 0.7, "P 3p": 0.044}}, "ground_state": {"method": "r²SCAN", "program": "our DFT code", "energy_above_hull_meV_per_atom": 7, "magnetic_order": "ferromagnetic", "kind_of_order_is_decided_in_this_method": false}, "notes_on_the_results": {"notes": ["Within 1.5 eV of the Fermi level the density of states, per eV and atom and averaged over about 0.1 eV, is highest (1.31) at −0.65 eV. It stays above half of that from −0.88 to −0.12 eV. Within 1.5 eV of the Fermi level it is lowest (0.41) at +1.40 eV.", "The remaining notes are on the crystal's structure and ground state.", "The crystal lies 7 meV per atom above another structure of this formula, one from the Materials Project in space group Pnma.", "The magnetic order is undecided, since the lowest states are too close to rank with confidence. DFT often gives a metal weak moments that the real one lacks, so this one's may not be real."]}, "run_times": {"this_property": ["Our DFT code, r²SCAN single point with density of states (9 atoms, 490 k-points, 3,042-point k-mesh for the density of states, spin-polarised): 65 s on 16 vCPUs (AMD EPYC)."]}}